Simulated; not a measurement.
{"material": "amorphous Hf₅₇Al₄₃ oxynitride with 11% N", "family": "amorphous high-κ oxides", "design": {"base": "Hf", "second": "Al", "second_percent": 43, "third": null, "third_percent": 0, "fourth": null, "fourth_percent": 0, "nitrogen": 11}, "nominal_atomic_percent": {"Al": 15.97, "Hf": 21.17, "N": 6.91, "O": 55.94}, "method": "One cell of this glass, which learned potentials quenched from the melt and DFT then relaxed. One cell's values scatter about the glass's. Springs kept the hot anions from pairing. So fast a quench leaves more disorder than a real glass has, and the composition may really crystallise or unmix. VASP then calculated the cells in r²SCAN+rVV10 at one k-point, without spin. A cell counts as relaxed if no force is over 0.15 eV/Å. A learned potential proposes how the ions follow a strain or a field, and directions in which it slides are pinned. That can leave one cell's modulus a fifth too high. The moduli are Voigt's averages, an upper bound. Neighbours are counted within 1.32 times the cation's usual distance to its three nearest anions, and their means are over the cations. The mean bond length averages each kind of bond's median. The formation energy is from the elements' crystals and molecules, whose runs had their own cutoff and k-meshes, with no correction. The electrons' responses are plain r²SCAN's. The spectrum is of independent electrons on a finer mesh, with the empty bands raised by HSE06's shift. Tauc's line is fitted where α is 30,000 to 200,000 per cm, and no gap is given where it ends well below the cells' lowest transitions. The index is at 633 nm, from ε∞ in a finite field, with that spectrum's dispersion.", "check_against_measurements": {"summary": "Against measurements on dense films and bulk glasses of oxides and oxynitrides, this method's mean error, and its root-mean-square error in a change, were: density 1% low and 5% (45 cases); Young's modulus 18% low and 21% (29 cases); index 1% high and 3% (34 cases); dielectric constant κ 3% low and 37% (76 cases); Tauc gap 13% low and 23% (31 cases, and 1 with no value). Over amorphous materials of all sorts, they were 1% high and 2% for 50 bond lengths, and 1% high and 13% for 53 coordination numbers. No formation energy or thermal conductivity was compared.", "properties": {"density": {"bar": "met", "least_change_taken_as_resolved": "12%"}, "Young's modulus": {"bar": "missed, with an error in a change of 21% (23% among films), against a bar of 11% and 64% for predicting no change", "least_change_taken_as_resolved": "26%"}, "refractive index": {"bar": "missed, with an error in a change of 4.1% among films, against a bar of 3.5% and 19% for predicting no change", "least_change_taken_as_resolved": "7%"}, "dielectric constant κ": {"bar": "missed, with an error in a change of 37% (45% among films), against a bar of 15% and 90% for predicting no change", "least_change_taken_as_resolved": "57%"}, "Tauc gap": {"bar": "missed, with an error in a change of 23%, against a bar of 9% and 39% for predicting no change", "least_change_taken_as_resolved": "26%"}, "mean bond length": {"bar": "missed, with an error in a change of 2.7% among films, against a bar of 2% and 22% for predicting no change", "least_change_taken_as_resolved": "4%"}, "mean coordination number": {"bar": "missed, with an error in a change of 13% (15% among films), against a bar of 10% and 69% for predicting no change", "least_change_taken_as_resolved": "17%"}}}, "atoms_in_the_cell": {"Al": 17, "Hf": 21, "N": 7, "O": 57}, "density_g_per_cm3": 7.003, "youngs_modulus_gpa": 132.978, "mean_coordination": 5.211, "mean_bond_length_angstrom": 1.98, "formation_energy_ev_per_atom": -3.25, "static_dielectric_constant": 15.16, "refractive_index": 1.983, "tauc_gap_ev": 4.39, "bulk_modulus_gpa": 120.399, "shear_modulus_gpa": 50.527, "electronic_dielectric_constant": 3.813, "hse06_gap_between_levels_at_gamma_ev": 4.159, "failures": [], "structure_from_the_learned_potential": {"cubic_cell_side_angstrom": 10.763, "positions_angstrom": {"Al": [[2.554, 0.282, 5.797], [6.194, 2.819, 8.143], [10.297, 10.744, 5.889], [3.183, 8.098, 0.838], [1.393, 2.462, 4.75], [6.351, 3.453, 0.639], [9.568, 8.062, 5.794], [8.191, 1.376, 5.15], [3.967, 6.97, 3.675], [6.839, 5.617, 9.69], [6.86, 7.143, 4.735], [5.932, 8.642, 1.871], [7.717, 5.963, 2.072], [0.899, 7.493, 3.279], [5.234, 6.675, 6.698], [8.05, 8.7, 10.736], [5.601, 8.196, 9.363]], "Hf": [[8.553, 5.058, 6.915], [3.393, 3.823, 6.373], [4.891, 0.327, 0.476], [3.324, 2.798, 9.484], [3.901, 3.456, 2.729], [7.285, 10.282, 7.53], [6.418, 4.112, 4.712], [9.355, 4.019, 0.452], [10.505, 2.344, 8.043], [8.465, 9.551, 3.036], [5.609, 0.779, 4.024], [2.591, 0.29, 2.82], [10.174, 1.577, 2.556], [8.107, 0.982, 10.457], [10.453, 4.896, 4.066], [1.832, 7.959, 6.272], [1.991, 0.12, 8.811], [0.082, 9.297, 0.91], [3.137, 6.491, 8.903], [1.57, 4.886, 1.033], [10.209, 6.631, 9.052]], "N": [[9.258, 0.351, 4.055], [1.497, 2.182, 9.087], [3.758, 0.811, 9.69], [6.374, 10.015, 2.968], [8.911, 10.202, 1.07], [7.442, 4.951, 0.59], [6.371, 1.668, 0.339]], "O": [[10.251, 8.491, 2.782], [0.462, 0.459, 7.423], [10.304, 4.156, 7.274], [0.282, 9.088, 5.702], [8.505, 5.313, 8.979], [8.62, 4.698, 4.942], [0.291, 3.351, 1.455], [1.26, 7.13, 8.179], [2.586, 9.76, 6.993], [7.099, 7.393, 9.913], [3.442, 9.872, 1.409], [7.509, 7.75, 1.748], [8.751, 2.27, 1.378], [8.892, 9.625, 6.571], [8.09, 9.945, 9.393], [5.996, 9.337, 0.187], [5.78, 3.677, 2.291], [2.462, 1.987, 6.17], [4.504, 2.67, 7.696], [8.287, 8.068, 4.538], [4.5, 7.63, 2.069], [2.624, 6.364, 0.113], [0.044, 6.771, 4.903], [7.036, 3.654, 6.79], [9.294, 5.198, 2.374], [1.14, 9.693, 10.048], [3.521, 7.112, 6.963], [1.633, 8.164, 1.721], [0.796, 0.288, 1.831], [9.325, 1.554, 6.448], [1.016, 5.78, 2.708], [5.296, 6.378, 8.609], [3.178, 3.62, 0.694], [5.891, 8.934, 7.795], [5.95, 3.918, 9.587], [4.344, 1.293, 2.295], [9.722, 7.914, 10.467], [0.123, 5.208, 10.369], [10.52, 2.84, 4.115], [1.701, 4.193, 5.19], [2.919, 4.598, 8.269], [2.217, 2.28, 3.167], [9.476, 6.958, 7.197], [4.888, 5.058, 5.893], [1.154, 0.528, 4.694], [4.648, 2.903, 4.633], [3.889, 8.218, 9.899], [3.62, 5.322, 3.188], [7.154, 2.333, 4.12], [3.761, 10.741, 4.541], [2.44, 7.748, 4.298], [6.992, 6.439, 6.347], [9.305, 2.51, 9.664], [5.157, 7.519, 4.903], [6.73, 5.836, 3.552], [6.709, 0.459, 5.741], [7.091, 1.34, 8.463]]}}, "structure_relaxed_by_dft": {"cubic_cell_side_angstrom": 10.735, "positions_angstrom": {"Al": [[2.533, 0.26, 5.79], [6.176, 2.815, 8.112], [10.276, 0.007, 5.862], [3.174, 8.067, 0.826], [1.381, 2.448, 4.741], [6.319, 3.453, 0.658], [9.542, 8.07, 5.799], [8.164, 1.382, 5.135], [3.965, 6.967, 3.668], [6.808, 5.596, 9.67], [6.85, 7.135, 4.733], [5.911, 8.609, 1.854], [7.712, 5.956, 2.072], [0.907, 7.48, 3.265], [5.21, 6.677, 6.676], [8.04, 8.665, 10.699], [5.585, 8.173, 9.332]], "Hf": [[8.521, 5.047, 6.898], [3.389, 3.804, 6.357], [4.878, 0.315, 0.491], [3.329, 2.792, 9.471], [3.874, 3.446, 2.733], [7.245, 10.258, 7.509], [6.393, 4.112, 4.687], [9.321, 4.004, 0.453], [10.495, 2.354, 8.018], [8.443, 9.527, 3.027], [5.591, 0.783, 4.012], [2.582, 0.28, 2.826], [10.165, 1.585, 2.534], [8.081, 0.979, 10.42], [10.452, 4.884, 4.07], [1.788, 7.899, 6.239], [2.008, 0.097, 8.767], [0.083, 9.264, 0.904], [3.12, 6.477, 8.87], [1.563, 4.872, 1.028], [10.179, 6.586, 9.013]], "N": [[9.237, 0.36, 4.039], [1.506, 2.159, 9.064], [3.752, 0.805, 9.671], [6.341, 9.974, 2.97], [8.885, 10.161, 1.054], [7.412, 4.939, 0.599], [6.351, 1.664, 0.362]], "O": [[10.227, 8.465, 2.78], [0.475, 0.471, 7.386], [10.304, 4.206, 7.31], [0.282, 9.087, 5.679], [8.468, 5.284, 8.963], [8.615, 4.707, 4.929], [0.287, 3.346, 1.469], [1.246, 7.096, 8.156], [2.578, 9.708, 6.976], [7.074, 7.365, 9.885], [3.446, 9.83, 1.424], [7.501, 7.737, 1.73], [8.729, 2.255, 1.36], [8.868, 9.633, 6.556], [8.065, 9.905, 9.353], [5.99, 9.314, 0.176], [5.761, 3.673, 2.316], [2.45, 1.973, 6.149], [4.495, 2.643, 7.66], [8.279, 8.05, 4.538], [4.493, 7.585, 2.048], [2.621, 6.346, 0.111], [0.09, 6.763, 4.928], [7.012, 3.642, 6.758], [9.279, 5.181, 2.364], [1.164, 9.651, 10.021], [3.489, 7.077, 6.917], [1.628, 8.134, 1.705], [0.798, 0.279, 1.819], [9.312, 1.597, 6.414], [1.014, 5.771, 2.702], [5.268, 6.359, 8.581], [3.172, 3.614, 0.702], [5.854, 8.896, 7.752], [5.929, 3.901, 9.56], [4.325, 1.294, 2.297], [9.706, 7.874, 10.427], [0.119, 5.181, 10.346], [10.484, 2.833, 4.11], [1.685, 4.183, 5.173], [2.921, 4.575, 8.264], [2.19, 2.278, 3.154], [9.425, 6.955, 7.177], [4.874, 5.052, 5.875], [1.153, 0.522, 4.662], [4.624, 2.894, 4.63], [3.878, 8.206, 9.869], [3.609, 5.311, 3.209], [7.135, 2.337, 4.104], [3.751, 10.719, 4.537], [2.442, 7.75, 4.268], [6.969, 6.412, 6.333], [9.289, 2.5, 9.632], [5.151, 7.515, 4.896], [6.722, 5.837, 3.545], [6.682, 0.47, 5.733], [7.074, 1.341, 8.447]]}}, "run_times": ["melt and quench on the learned potential PET-MAD-S 1.6 (with VASP's single points, to correct its pressure), 6 runs (97 to 102 atoms): 6,469 to 7,012 s each on 4 vCPUs (AMD EPYC).", "r²SCAN+rVV10 relaxation in VASP, 6 runs (97 to 102 atoms): 295 to 890 s each on 16 vCPUs (AMD EPYC, Intel Xeon).", "r²SCAN response to a field in VASP, 4 runs (97 to 102 atoms): 1,087 to 1,523 s each on 16 vCPUs (AMD EPYC).", "r²SCAN+rVV10 force constants in VASP, 4 runs (97 to 102 atoms): 485 to 710 s each on 16 vCPUs (AMD EPYC, Intel Xeon).", "r²SCAN+rVV10 elastic constants in VASP, 6 runs (97 to 102 atoms): 657 to 1,324 s each on 16 vCPUs (AMD EPYC, Intel Xeon).", "HSE06 levels in VASP, 4 runs (97 to 102 atoms): 147 to 288 s each on 16 vCPUs (AMD EPYC, Intel Xeon).", "r²SCAN optical spectrum in VASP, 4 runs (97 to 102 atoms): 549 to 715 s each on 16 vCPUs (AMD EPYC, Intel Xeon)."]}